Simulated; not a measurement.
{"formula": "Bi2Se3", "space_group": "R-3m", "property": "a dopant's or impurity's charge states, levels and formation energy", "of": {"defect": "As on Se's site", "site": ["Se", "6c", 0, 0, 0.2143]}, "series": ["Guests on Se's site in Bi2Se3 (R-3m)", "As on Se's site in different crystals"], "results": {"r²SCAN+rVV10": {"method": {"name": "r²SCAN+rVV10 supercell at one k-point, searched from several starting structures in PBEsol, corrected for its size, and set against HSE06's band edges, with the energies of the states that are stable or nearly so from a larger supercell of 95 atoms at four k-points", "program": "VASP 6.6.1 for the supercells and the alignment of the band edges, and our DFT code for the host's permittivities, gap in HSE06 and competing phases, with our own scripts for the search, the relaxations and the size correction", "known_error": "As it's run here, 23 levels of single acceptors were 0.20 eV from measured ones on average, or 48% of their mean depth, and mostly too deep. It gave no value for 1 more, which may be the harder ones. For impurities of all sorts it missed our pass mark in Ge, since it lacked over a fifth of the levels and it often mistook the change from one guest to another: 29 levels were 24% of the gap off on average, and mostly too high. The tests of the method as it's run here weren't blind: the calculation, and our rules for which values count, were refined after results on those cases had been seen, though nothing was fitted to them. With earlier builds and no larger supercell, a blind test missed our pass mark on 15 acceptors, whose depths were 0.20 eV from measured ones on average (75% of the mean depth), and mostly too large. Formation energies were checked only for 8 interstitial 3d metals in Si, and were 0.43 eV (16%) from measured ones on average, and mostly too low.", "formation_energies": "They are VASP's, all lowered by 0.01 eV, which is our DFT code's difference from it on single points at a charge of −1, each with its own elements. That is because VASP's PAW files here are lighter."}, "values": {"host_band_gap_in_HSE06_eV": 0.81, "stable_charges": [5, -1], "further_charges_may_be_stable": true, "transition_levels": [{"charges": "+5/-1", "above_valence_band_eV": 0.12, "below_conduction_band_eV": 0.68}], "formation_energy_with_fermi_level_at_valence_band_top_eV": {"+5": 0.23, "+4": 0.49, "+3": 0.7, "+2": 1.35, "+1": 0.95, "-1": 0.97}, "formation_energy_with_fermi_level_in_mid_gap_eV": 0.57, "growth_for_these_energies": {"favours_the_defect": "most", "chemical_potentials_from_elements_at_0_K_eV": {"As": 0.0, "Se": -0.67}, "in_equilibrium_with": ["elemental As", "solid BiAs (structure by analogy)"]}}, "bader_charges": {"method": "Bader's partition of r²SCAN+rVV10's density in our DFT code, on VASP's structures and spins, in units of e. They are usually much smaller than formal charges.", "by_the_cell's_charge": {"+5": {"guest": 0.53, "atom_that_it_replaces": -0.66, "nearest_neighbours": [{"element": "Se", "count": 3, "mean_charge": -0.51, "in_the_perfect_crystal": -0.66}]}, "−1": {"guest": -0.48, "atom_that_it_replaces": -0.66, "nearest_neighbours": [{"element": "Bi", "count": 3, "mean_charge": 0.93, "in_the_perfect_crystal": 1.11}]}}}, "second_code": {"method": "Our DFT code repeated the stable states in r²SCAN+rVV10 as single points on VASP's structures and spins, with its own PAW files and its own energies of the elements. It then searched each for a lower electronic state, with the spin free and the atoms held. The structures, the band edges, any change in a larger supercell and any hydrogen-like estimate are taken from the first calculation, so those aren't checked.", "levels_above_valence_band": {"(+5/−1)": {"VASP_eV": 0.12, "dft_eV": 0.14, "difference_as_percent_of_the_gap": 2.0}}, "formation_energy_from_the_elements_in_mid_gap": {"VASP_eV": 1.25, "dft_eV": 1.24, "difference_as_percent": -0.4}, "search_by_charge": {"+5": "It found no state more than 0.05 eV lower.", "−1": "It found no state more than 0.05 eV lower."}}}, "HSE06": {"method": {"name": "HSE06 supercell at one k-point, with the atoms relaxed from where r²SCAN+rVV10 left them after a search in PBEsol, and also from where the other hybrid did, and corrected for its size, with r²SCAN+rVV10's changes of energy in a larger supercell of 95 atoms at four k-points", "program": "Our DFT code, after the semilocal runs in VASP 6.6.1, with our own scripts for the search, the relaxations and the size correction", "known_error": "As it's run here, 22 levels of single acceptors were 0.12 eV from measured ones on average, or 29% of their mean depth. It gave no value for 2 more, which may be the harder ones. For impurities of all sorts it missed our pass mark in Ge, since it lacked over a fifth of the levels and it often mistook the change from one guest to another: 30 levels were 24% of the gap off on average, and mostly too high. The tests of the method as it's run here weren't blind: the calculation, and our rules for which values count, were refined after results on those cases had been seen, though nothing was fitted to them."}, "values": {"host_band_gap_eV": 0.84, "stable_charges": [5, -1], "further_charges_may_be_stable": true, "transition_levels": [{"charges": "+5/-1", "above_valence_band_eV": 0.25, "below_conduction_band_eV": 0.59}]}}, "DD-RSH-CAM": {"method": {"name": "DD-RSH-CAM supercell at one k-point, with the atoms relaxed from where r²SCAN+rVV10 left them after a search in PBEsol, and also from where the other hybrid did, and corrected for its size, with r²SCAN+rVV10's changes of energy in a larger supercell of 95 atoms at four k-points", "program": "Our DFT code, after the semilocal runs in VASP 6.6.1, with our own scripts for the search, the relaxations and the size correction", "known_error": "As it's run here, 20 levels of single acceptors were 0.53 eV from measured ones on average, or 122% of their mean depth, and mostly too deep. We count that as a miss. It gave no value for 4 more, which may be the harder ones. For impurities of all sorts it missed our pass mark in Ge, since it lacked over a fifth of the levels and it often mistook the change from one guest to another: 30 levels were 23% of the gap off on average, and mostly too high. The tests of the method as it's run here weren't blind: the calculation, and our rules for which values count, were refined after results on those cases had been seen, though nothing was fitted to them."}, "values": {"host_band_gap_eV": 0.75, "stable_charges": [5, -1], "further_charges_may_be_stable": true, "transition_levels": [{"charges": "+5/-1", "above_valence_band_eV": 0.17, "below_conduction_band_eV": 0.58}]}}}, "agreement": "The functionals r²SCAN+rVV10, HSE06 and DD-RSH-CAM agree that this defect can turn positive (a donor level) or negative (an acceptor level), and that it is stable at a charge of +5 and −1. A level counts here however deep it is, and needn't dope the crystal. Further charges may be stable in each. The one level that can be compared is (+5/−1): r²SCAN+rVV10, HSE06 and DD-RSH-CAM put it 15%, 30% and 23% of the way up their gaps, and differ by 15% of the gap. These results aren't independent: the hybrids start from r²SCAN+rVV10's structures and spins, or from each other's, and try no other charge, and r²SCAN+rVV10 takes HSE06's band edges.", "formation_energy_from_the_elements_in_mid_gap": {"about": "The guest comes from its element at 0 K, and any atom that it replaces returns to its own, so no compound limits their chemical potentials. The Fermi level is in the middle of HSE06's gap, and each method has its own lowest charge there. The elements have r²SCAN's structures and magnetic orders in each method, but for weak moments and moves worth under 0.05 eV, and any change that r²SCAN found in a larger supercell is added in each. Unless it's noted otherwise, the r²SCAN and rev-vdW-DF2 values are VASP's, shifted by our DFT code's difference from it on single points in r²SCAN. The HSE06 value comes from the same code and supercells as its levels, with no dispersion forces. The rev-vdW-DF2 value comes from single points in VASP on r²SCAN's structures and spins, at each charge within 0.5 eV of the lowest in r²SCAN. HSE06's and rev-vdW-DF2's formation energies haven't been checked against measurements.", "r²SCAN+rVV10": {"program": "VASP, shifted towards our DFT code", "charge": -1, "energy_eV": 1.24}, "HSE06": {"program": "our DFT code", "charge": -1, "energy_eV": 1.26, "by_charge_with_fermi_level_at_valence_band_top_eV": {"+5": 0.17, "−1": 1.68}}, "rev-vdW-DF2": {"program": "VASP, shifted towards our DFT code", "charge": -1, "energy_eV": 1.14}, "agreement": {"on_the_sign": "they agree", "spread_eV": 0.12, "spread_as_percent_of_the_mean_size": 10}}, "explaining_quantities": {"about": "These are for the first supercell, and the charges that came out stable, except those whose energy is only an estimate. Each functional relaxes from the last one's structure, and stops once it's predicted to gain under 8 meV more (16 in r²SCAN, after its first step), so distances may be a few hundredths of an Å off its own minimum, or still the last one's. One k-point can split bonds that should be equal, by as much as 6% for a soft centre in a narrow gap, and so a splitting of that size doesn't show a real distortion. A guest's move off its site may be false too. Orbitals are Kohn–Sham ones at the supercell's one k-point, which misses the band edges, and count from that functional's own valence-band top with no correction for the cell's charge, so they aren't transition levels. The nearest atoms needn't all be bonded.", "host_band_edges_on_r²SCAN+rVV10's_structure_with_the_mean_potentials_aligned": {"r²SCAN+rVV10": {"valence_band_top_eV": 0.0, "conduction_band_bottom_eV": 0.59}, "HSE06": {"valence_band_top_eV": -0.17, "conduction_band_bottom_eV": 0.64}}, "host_static_permittivity_in_r²SCAN_principal_values": [14.5, 81.7, 81.7], "r²SCAN+rVV10": {"moments_and_shares": "within VASP's atomic spheres", "nearest_atoms_of_the_replaced_atom_Å": {"Bi": [2.84, 2.85, 2.86]}, "by_charge": {"+5": {"nearest_atoms_Å": {"Se": [2.4, 2.46, 2.47]}, "guest_off_its_site_Å": 1.62, "largest_move_of_a_host_atom_Å": 0.28, "the_cell's_moment_μB": 0, "highest_filled_orbital": {"eV": -0.3, "percent_on_the_guest": 0}, "lowest_empty_orbital": {"eV": 0.62, "percent_on_the_guest": 9}}, "-1": {"no_atom_moved_in_this_functional": true, "nearest_atoms_Å": {"Bi": [2.8, 2.81, 2.83]}, "guest_off_its_site_Å": 0.2, "largest_move_of_a_host_atom_Å": 0.16, "the_cell's_moment_μB": 0, "highest_filled_orbital": {"eV": -0.15, "percent_on_the_guest": 13}, "lowest_empty_orbital": {"eV": 1.13, "percent_on_the_guest": 1}}}}, "HSE06": {"moments_and_shares": "Hirshfeld's and Voronoi's, in our DFT code", "nearest_atoms_of_the_replaced_atom_Å": {"Bi": [2.84, 2.84, 2.85]}, "by_charge": {"+5": {"nearest_atoms_Å": {"Se": [2.38, 2.44, 2.46]}, "guest_off_its_site_Å": 1.69, "largest_move_of_a_host_atom_Å": 0.28, "the_cell's_moment_μB": 0, "highest_filled_orbital": {"eV": -0.28, "percent_on_the_guest": 0}, "lowest_empty_orbital": {"eV": 1.08, "percent_on_the_guest": 10}}, "-1": {"nearest_atoms_Å": {"Bi": [2.78, 2.79, 2.81]}, "guest_off_its_site_Å": 0.19, "largest_move_of_a_host_atom_Å": 0.16, "the_cell's_moment_μB": 0, "highest_filled_orbital": {"eV": -0.14, "percent_on_the_guest": 15}, "lowest_empty_orbital": {"eV": 1.41, "percent_on_the_guest": 1}}}}, "DD-RSH-CAM": {"moments_and_shares": "Hirshfeld's and Voronoi's, in our DFT code", "nearest_atoms_of_the_replaced_atom_Å": {"Bi": [2.84, 2.84, 2.85]}, "by_charge": {"+5": {"nearest_atoms_Å": {"Se": [2.38, 2.43, 2.44]}, "guest_off_its_site_Å": 1.69, "largest_move_of_a_host_atom_Å": 0.29, "the_cell's_moment_μB": 0, "highest_filled_orbital": {"eV": -0.32, "percent_on_the_guest": 0}, "lowest_empty_orbital": {"eV": 0.96, "percent_on_the_guest": 10}}, "-1": {"no_atom_moved_in_this_functional": true, "nearest_atoms_Å": {"Bi": [2.8, 2.8, 2.82]}, "guest_off_its_site_Å": 0.2, "largest_move_of_a_host_atom_Å": 0.16, "the_cell's_moment_μB": 0, "highest_filled_orbital": {"eV": -0.16, "percent_on_the_guest": 15}, "lowest_empty_orbital": {"eV": 1.32, "percent_on_the_guest": 1}}}}}, "structure": {"host": {"relaxed_in": "r²SCAN+rVV10", "relaxed_by": "our DFT code", "cell": {"a": 4.145, "c": 29.28}, "sites": [["Bi", "6c", 0, 0, 0.3994], ["Se", "3a", 0, 0, 0], ["Se", "6c", 0, 0, 0.2143]], "starting_structure": "a measured one from the Crystallography Open Database"}, "defect_in_r²SCAN+rVV10": {"supercell_vectors_Å": [[-10.362, 3.589, 0.0], [-4.145, -4.786, -9.76], [-6.217, -5.982, 9.76]], "the_16_nearest_atoms_from_the_guest_by_charge_Å": {"+5": [["Se", 1.85, 1.08, -1.09], ["Se", -1.89, 1.17, -1.06], ["Se", -0.07, -2.19, -1.12], ["Bi", 2.04, -1.25, -2.93], ["Bi", -0.1, 2.5, -2.84], ["Bi", -2.19, -1.22, -2.88], ["Bi", 2.19, -1.21, 3.24], ["Bi", -0.07, 2.59, 3.24], ["Bi", -2.27, -1.23, 3.25], ["Se", 2.03, -3.52, 1.63], ["Se", 4.07, -0.02, 1.66], ["Se", 1.97, 3.64, 1.61], ["Se", -2.14, -3.57, 1.62], ["Se", -2.11, 3.65, 1.59], ["Se", -4.2, -0.01, 1.63], ["Se", -0.05, 0.07, -4.71]], "-1": [["Bi", -1.98, -1.12, 1.64], ["Bi", 1.99, -1.13, 1.64], ["Bi", 0.0, 2.31, 1.64], ["Se", 0.01, -2.36, -2.6], ["Se", -2.07, 1.21, -2.6], ["Se", 2.1, 1.22, -2.59], ["Se", -2.06, -3.59, 0.2], ["Se", -2.09, 3.58, 0.19], ["Se", 4.15, 0.01, 0.18], ["Se", 2.07, -3.6, 0.2], ["Se", -4.16, 0.02, 0.19], ["Se", 2.09, 3.59, 0.19], ["Se", 0.01, -2.37, 3.67], ["Se", -2.06, 1.22, 3.67], ["Se", 2.09, 1.22, 3.67], ["Bi", 2.09, -1.17, -4.14]]}}}, "notes": {"on all the methods": ["Charges from +5 to −1 were calculated, in a supercell of 50 atoms whose images lie 11.0 Å apart. There, at one mean-value k-point, away from Γ, VASP relaxed 106 defect structures with PBEsol, and then, with r²SCAN+rVV10, the best at each charge that the defect held. A relaxation stops, often at its first step in the second functional, once it is predicted to gain under 4 meV more in the first or 8 meV in the second (16 after its first step), and that gain is counted. One that runs out of steps may have up to 50 meV left. The size correction (after Kumagai and Oba) uses a static permittivity of 15 to 82 by axis. Of the structures in PBEsol, 48 began from random distortions on the reported site, at charges of +5, +4, +3, +1, 0 and −1, and four of these came to no usable end. Where PBEsol left other forms near the best there, the lowest few were relaxed in r²SCAN+rVV10 too. Last, nine in PBEsol began from the best structure of a nearby charge. That stage, with its finds carried to nearby charges, lowered the first supercell's own state by 0.06 eV at +3. Since the first supercell's size can decide between close structures, five more of them, at charges of +5, +4 and +3, were relaxed in r²SCAN+rVV10 in a larger one too. No clearly lower state came of that. Each of two sites of Se had its own search through the charges. The numbers here are for the site Se2, on which the defect costs least in r²SCAN+rVV10, to within 0.05 eV, at a charge of +5.", "The levels on the other site are only for information, and are from r²SCAN+rVV10's energies in the first supercell, counted from HSE06's valence-band top. On Se1 it costs 0.12 eV more in mid-gap, and has (0/−1) shallow, under 0.01 eV from the valence-band top by a hydrogen-like model.", "No charge more positive than +5 was calculated, though it may reach one, so a level may be missing, and the formation energy too high.", "Only the nearest neighbours are listed, so longer bonds may be left out.", "An element's sites are numbered in the order in which the structure lists them.", "Every value leaves out spin–orbit coupling, which in r²SCAN+rVV10 narrows the host's gap by 0.55 eV (91%).", "The host was relaxed with its symmetry kept. On a coarser k-mesh that both codes took, VASP's gap with the supercell's PAW files differs from our DFT code's in HSE06 by +0.001 eV (+0.1%), and in DD-RSH-CAM by +0.022 eV (+3.0%).", "DD-RSH-CAM's share of exact exchange comes from the electronic permittivity in r²SCAN, and wasn't made self-consistent. Fitted to the screening in the random-phase approximation on r²SCAN's bands, its inverse range is 1.19 Å⁻¹.", "Spin–orbit coupling closes the host's gap in r²SCAN, or nearly does, and may invert its bands, so that gap's change may understate how far the edges move.", "The search can still miss a lower structure. In 91 settled defects of a random sample, twelve further random starting structures at each charge that they held lowered the least energy at some Fermi level by over 0.1 eV in 11, in r²SCAN's first supercell. The median of those falls was 0.4 eV (17% of the gap), and the largest 1.9 eV. Counting unstable charges too, 27 of 424 states fell by over 0.1 eV. This record's values include no such further random structures.", "At a charge of +3, the stage with random starts replaced the search's earlier state, for a gain of under 0.5 eV. That earlier state may not have gone on to any larger supercell or hybrid, where it could be the lower. ", "To scale any error here, 0.1 eV is 12% of this crystal's gap in HSE06. The tests and other runs of ours that the methods' notes cite mostly used earlier builds of the programs."], "on r²SCAN+rVV10": ["Aligned by the mean electrostatic potential, HSE06's valence-band top lies 0.17 eV below r²SCAN+rVV10's, and its conduction-band bottom 0.05 eV above r²SCAN+rVV10's, whose gap is 0.59 eV with the supercell's settings. Unless it is said below, a deep level stays put while those edges move, so its depth changes by that edge's shift.", "With r²SCAN+rVV10, VASP also relaxed the states that are stable or nearly so in a larger supercell, of 95 atoms whose images lie 14.3 Å apart, and corrected them likewise. That changed their energies by +0.63 eV at +5, +0.35 eV at +4, +0.55 eV at +3, +0.50 eV at +2, +0.43 eV at +1, +0.03 eV at 0 and +0.01 eV at −1. In that cell they and the perfect crystal were last relaxed with four k-points in place of one, which by itself changed their energies by up to 0.13 eV, except that a state with a trapped or a widely spread carrier kept one, and takes that change from a state without it. The results include those changes, while the structures are the first cell's. Any other charge takes the change of the nearest one that was repeated. Counting from the valence-band top, the first cell alone gave (+5/−1) at 0.23 eV. A still larger cell might move (+5/−1) by up to as much again, either way.", "The level (+5/−1) takes more than one electron at once (negative U), and there the charge +4 lies 0.14 eV higher, +3 lies 0.22 eV higher, +2 lies 0.75 eV higher, +1 lies 0.23 eV higher and 0 lies 0.12 eV higher by a hydrogen-like estimate.", "At a charge of −1, it has 3 Bi at 2.80 to 2.83 Å, where Se had 3 Bi at 2.85 Å. At a charge of +5, it has 3 Se at 2.40 to 2.47 Å, where Se had 3 Bi at 2.85 Å (of which 3 Bi are now 4.09 to 4.15 Å away), and lies 1.6 Å off the site.", "At a charge of +3 it or the atoms near it can rearrange, but the best such structure that was found misses being stable by 0.22 eV where it comes nearest: it has 2 Se at 2.40 to 2.48 Å and 1 Bi at 3.00 Å, where Se had 3 Bi at 2.85 Å (of which 2 Bi are now 3.91 to 4.02 Å away), and lies 1.3 Å off the site.", "That near the valence-band top, and at so high a charge, (+5/−1) may not lie in the gap at all, given the error of the correction for the cell's size. At a charge of +5 the correction for the cell's size is 0.2 eV. It takes the charge as a point, and hasn't been tested here at so high a charge, so what rests on that state is less sure than usual.", "The chemical potentials rest on energies at 0 K in r²SCAN+rVV10, by our DFT code, of the elements, the host and any competing phases, each relaxed within its symmetry and searched for lower magnetic states in small cells. Those phases were picked from lists of known and predicted crystals by earlier calculations and learned potentials' estimates, so one may have been missed. Unmeasured cells that seem to be only the host with a little of the guest weren't counted.", "The potentials depend on a compound of which our lists have no measured structure. If it isn't really so stable, the defect would usually cost less."], "on HSE06": ["Our DFT code then relaxed the perfect cell and eight of the defect's structures in HSE06, on the same lattice but without dispersion forces. The perfect cell's atoms moved by up to 0.03 Å, which gained 0.04 eV, and the defect's structures were given the same moves beforehand. The valence-band top and the gap of 0.84 eV are HSE06's by our DFT code for the crystal's own cell, whose atoms were relaxed likewise, but on a k-mesh and with its symmetry kept. That widened the gap by 0.03 eV.", "At each structure's end our DFT code searched for a lower electronic state, with the net spin free. The atoms were held in that search, so it can miss a state that is lower only once they have moved. For the states that count it found none more than 0.03 eV lower.", "At a charge of +4 the defect was also relaxed from the structure and spin that it has in DD-RSH-CAM, which gave no clearly lower state that it holds tightly.", "With r²SCAN+rVV10, VASP also relaxed the states that are stable or nearly so in a larger supercell, of 95 atoms whose images lie 14.3 Å apart, and corrected them likewise. That changed their energies by +0.63 eV at +5, +0.35 eV at +4, +0.55 eV at +3, +0.50 eV at +2, +0.43 eV at +1, +0.03 eV at 0 and +0.01 eV at −1. In that cell they and the perfect crystal were last relaxed with four k-points in place of one, which by itself changed their energies by up to 0.13 eV, except that a state with a trapped or a widely spread carrier kept one, and takes that change from a state without it. HSE06 wasn't run in that cell, and its energies at those charges are given the same changes. A still larger cell might move a level by up to as much again, either way. Any other charge takes the change of the nearest one that was repeated.", "As the Fermi level rises through the gap, the defect's charge goes from +5 to −1. (+5/−1) lies 0.25 eV above the valence-band top and 0.59 eV below the conduction-band bottom. It takes more than one electron at once (negative U), and there the charge +4 lies 0.11 eV higher, +3 lies 0.20 eV higher, +2 lies 0.64 eV higher, +1 lies 0.22 eV higher and 0 lies 0.23 eV higher.", "Counting from the valence-band top, the study from r²SCAN+rVV10's energies, in HSE06's gap of 0.81 eV on r²SCAN's structure, has (+5/−1) at 0.12 eV.", "At a charge of −1, it has 3 Bi at 2.79 Å, where Se had 3 Bi at 2.84 Å. At a charge of +5, it has 3 Se at 2.38 to 2.46 Å, where Se had 3 Bi at 2.84 Å (of which 3 Bi are now 4.18 Å away), and lies 1.7 Å off the site.", "At a charge of +3 it can rearrange, but the best such structure that was found misses being stable by 0.20 eV where it comes nearest: it has 2 Se at 2.37 to 2.44 Å and 1 Bi at 2.98 Å, where Se had 3 Bi at 2.84 Å (of which 2 Bi are now 3.96 to 4.08 Å away), and lies 1.3 Å off the site.", "The defect's own relaxation in HSE06 gained 0.09 eV at +5, 0.17 eV at +4, 0.06 eV at +3, 0.05 eV at +2, 0.04 eV at +1, 0.00 eV at 0 and 0.01 eV at −1.", "That near the valence-band top, and at so high a charge, (+5/−1) may not lie in the gap at all, given the error of the correction for the cell's size. At a charge of +5 the correction for the cell's size is 0.3 eV. It takes the charge as a point, and hasn't been tested here at so high a charge, so what rests on that state is less sure than usual."], "on DD-RSH-CAM": ["Our DFT code then relaxed the perfect cell and eight of the defect's structures in DD-RSH-CAM, on the same lattice but without dispersion forces. The perfect cell's atoms moved by up to 0.01 Å, which gained 0.01 eV, and the defect's structures were given the same moves beforehand. The valence-band top and the gap of 0.75 eV are DD-RSH-CAM's by our DFT code for the crystal's own cell, whose atoms were relaxed likewise, but on a k-mesh and with its symmetry kept. That widened the gap by 0.02 eV. DD-RSH-CAM's share of exact exchange falls from 100% at short range to 6% at long range, which is the inverse of the crystal's electronic permittivity, and is half way between at 0.4 Å.", "At each structure's end our DFT code searched for a lower electronic state, with the net spin free. The atoms were held in that search, so it can miss a state that is lower only once they have moved. For the states that count it found none more than 0.03 eV lower.", "At a charge of +4 the defect was also relaxed from the structure and spin that it has in HSE06, which gave the state that counts, whose gain on relaxing is from there.", "With r²SCAN+rVV10, VASP also relaxed the states that are stable or nearly so in a larger supercell, of 95 atoms whose images lie 14.3 Å apart, and corrected them likewise. That changed their energies by +0.63 eV at +5, +0.35 eV at +4, +0.55 eV at +3, +0.50 eV at +2, +0.43 eV at +1, +0.03 eV at 0 and +0.01 eV at −1. In that cell they and the perfect crystal were last relaxed with four k-points in place of one, which by itself changed their energies by up to 0.13 eV, except that a state with a trapped or a widely spread carrier kept one, and takes that change from a state without it. DD-RSH-CAM wasn't run in that cell, and its energies at those charges are given the same changes. A still larger cell might move a level by up to as much again, either way. Any other charge takes the change of the nearest one that was repeated.", "As the Fermi level rises through the gap, the defect's charge goes from +5 to −1. (+5/−1) lies 0.17 eV above the valence-band top and 0.58 eV below the conduction-band bottom. It takes more than one electron at once (negative U), and there the charge +4 lies 0.09 eV higher, +3 lies 0.20 eV higher, +2 lies 0.61 eV higher, +1 lies 0.21 eV higher and 0 lies 0.16 eV higher by a hydrogen-like estimate.", "Counting from the valence-band top, the study from r²SCAN+rVV10's energies, in HSE06's gap of 0.8 eV, has (+5/−1) at 0.12 eV. That puts (+5/−1) 0.68 eV below HSE06's conduction-band bottom.", "At a charge of −1, it has 3 Bi at 2.81 Å, where Se had 3 Bi at 2.85 Å. At a charge of +5, it has 3 Se at 2.38 to 2.44 Å, where Se had 3 Bi at 2.85 Å (of which 3 Bi are now 4.17 to 4.20 Å away), and lies 1.7 Å off the site.", "At a charge of +3 it can rearrange, but the best such structure that was found misses being stable by 0.20 eV where it comes nearest: it has 2 Se at 2.38 to 2.45 Å and 1 Bi at 2.99 Å, where Se had 3 Bi at 2.85 Å (of which 2 Bi are now 3.93 to 4.06 Å away), and lies 1.3 Å off the site.", "The defect's own relaxation in DD-RSH-CAM gained 0.05 eV at +5, 0.02 eV at +4, 0.03 eV at +3, 0.02 eV at +2, 0.02 eV at +1, 0.00 eV at 0 and 0.00 eV at −1.", "That near the valence-band top, and at so high a charge, (+5/−1) may not lie in the gap at all, given the error of the correction for the cell's size. At a charge of +5 the correction for the cell's size is 0.3 eV. It takes the charge as a point, and hasn't been tested here at so high a charge, so what rests on that state is less sure than usual."]}, "run_times": ["HSE06 single point, with a search for lower states, in our DFT code (50 atoms): 181 s on 8 vCPUs (AMD EPYC).", "HSE06 relaxation, with a search for lower states, in our DFT code, 9 runs (50 atoms): 203 to 1,697 s each on 8 vCPUs (AMD EPYC, Intel Xeon).", "HSE06 band edges of the host in our DFT code (5 atoms): 5 s on 16 vCPUs (AMD EPYC).", "HSE06 relaxation of the host's own cell in our DFT code (5 atoms): 45 s on 8 vCPUs (Intel Xeon).", "HSE06 band edges of the host in our DFT code (5 atoms): 14 s on 8 vCPUs (AMD EPYC).", "DD-RSH-CAM single point, with a search for lower states, in our DFT code (50 atoms): 342 s on 8 vCPUs (AMD EPYC).", "DD-RSH-CAM relaxation, with a search for lower states, in our DFT code, 9 runs (50 atoms): 187 to 1,944 s each on 8 vCPUs (AMD EPYC, Intel Xeon).", "DD-RSH-CAM band edges of the host in our DFT code, 2 runs (5 atoms): 8 to 17 s each on 16 vCPUs (AMD EPYC, Intel Xeon).", "DD-RSH-CAM relaxation of the host's own cell in our DFT code (5 atoms): 32 s on 8 vCPUs (AMD EPYC).", "HSE06 single point of a reference in our DFT code, 2 runs (2 to 3 atoms): 17 to 28 s each on 8 vCPUs (AMD EPYC).", "r²SCAN+rVV10 single point, with a search for lower states, in our DFT code, 3 runs (50 atoms): 75 to 154 s each on 8 vCPUs (Intel Xeon).", "r²SCAN+rVV10 single point of a reference in our DFT code, 2 runs (2 to 3 atoms): 3 to 7 s each on 8 vCPUs (AMD EPYC, Intel Xeon)."]}